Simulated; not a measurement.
{"material": "I-43m Pd₁₆S₇(110) on Fm-3m Ag(111)", "family": "joints between two conductors", "design": {"substrate": "Ag", "film": "Pd16S7", "fit": 1}, "method": "One abrupt interface between two stoichiometric slabs in vacuum, at 0 K, with the film strained to the substrate. Indices are on the axes of each space group's standard setting. Each crystal was relaxed beforehand in r²SCAN+rVV10 in VASP. The learned potential PET-MAD ranked its faces and endings, and with D3 chose the arrangement, and but for magnetic metals and some other magnets set the film's thinning and inner displacements and each slab's far face, which DFT holds as they are. r²SCAN+rVV10 in our DFT code (PAW, 480 eV, dipole correction) relaxed up to 6 Å on each side of the interface, and the same atoms of each slab alone, for up to three pairs of endings. The values are those of the pair with the highest work of separation less the cost of its two cuts, which is the potential's less what the bare slabs gain in DFT.", "check_against_measurements": {"summary": "The works were compared with published values for 30 pairs. The 6 pairs of solid elements, whose values rest on estimated surface energies, were 0.27 J/m² off (root mean square), but the 24 of a metal on a carbide, nitride or boride, mostly measured as liquid drops and then raised by 28% (the median by which the solid metals' calculated surface energies exceed their liquids' measured surface tensions), were 1.3 J/m² too high on average, and their differences hardly beat predicting none (1.15 against 1.26 J/m²). The work functions of 41 faces, nearly all of elements, were 0.31 eV off, and 0.11 eV too low on average. Works between other compounds, and the distance, are unchecked. About a fifth of the library was added after this comparison: most of its magnets, ordered alloys and semimetals, every crystal of over 24 atoms, and those with Pr, Nd or a noble gas.", "properties": {"work of separation": {"bar": "missed, with an error in a change of 1.18 J/m², against a bar of 0.45 and 1.44 for predicting no change", "least_change_taken_as_resolved": "1.45 J/m²"}, "contact potential": {"bar": "missed, with an error in a change of 0.41 eV, against a bar of 0.30 and 0.82 for predicting no change", "least_change_taken_as_resolved": "0.45 eV"}}}, "warnings": ["Nothing tests how far the two crystals would react in time, or whether this interface could be grown. Other faces, endings or oxygen contents can give very different values."], "substrate": {"formula": "Ag", "space_group": "Fm-3m", "lattice_lengths_A": [4.083, 4.083, 4.083], "face": "(111)", "cells_in_the_ending": 1, "outer_planes_before_relaxing": "Ag, Ag at 2.4 Å", "bare_work_function_eV": 4.52}, "film": {"formula": "Pd16S7", "space_group": "I-43m", "lattice_lengths_A": [8.956, 8.956, 8.956], "face": "(110)", "cells_in_the_ending": 1, "outer_planes_before_relaxing": "Pd₃, PdS at 0.6 Å, Pd₂ at 1.1 Å, S₂ at 1.7 Å", "on_the_relaxed_bare_face": "each element's outermost atom lies at a depth of 0.0 Å for Pd and 0.2 Å for S", "note": "The lattice lengths are the unstrained crystal's, and the bare levels the strained film's.", "bare_work_function_eV": 4.97}, "fit": "2 cells of Pd₁₆S₇(110) on 15 of Ag(111), with [1-11] along [2-31], in 108.3 Å² and 167 atoms; the film is strained by −1.3% and −3.3% in the plane and +2.8% along its normal", "values": {"work_of_separation_J_per_m2": 2.2, "shortest_distance_across_A": 2.54, "contact_potential_eV": 0.45}, "standard_errors": {}, "definitions": {"work_of_separation_J_per_m2": "The energy to part the interface into two relaxed slabs, with the film still strained.", "shortest_distance_across_A": "The shortest distance between an atom of the substrate and one of the film.", "contact_potential_eV": "The film's work function less the substrate's, on the bare faces that join."}, "search": ["the learned potential PET-MAD, with D3's dispersion, relaxed 32 placings of 2 pairs of endings, and has a work of separation of 2.26 J/m² for this one", "Pd₁₆S₇ ends, before relaxing and in one cell of its face, in Pd₃, PdS at 0.6 Å, Pd₂ at 1.1 Å, S₂ at 1.7 Å"], "other_endings": ["in the same DFT with Pd₁₆S₇ ending in Pd₄S₃, Pd₃ at 1.5 Å, PdS at 2.1 Å, Pd₂ at 2.6 Å, which ranks 0.18 J/m² behind: contact potential +0.89 eV and work of separation 2.01 J/m², with a bare work function of 5.41 eV for Pd₁₆S₇ and S–Ag nearest across (its joined cell's furthest atom, of Ag, moved 0.29 Å)"], "bonding": "shortest distance across 2.54 Å (S–Ag, the film's atom first); contacts within 1.17 times their covalent radii and 0.7 Å of both atoms' shortest: S–Ag 1.8 per nm² at 2.54–2.75 Å, Pd–Ag 25.9 per nm² at 2.62–3.26 Å", "structure": {"cell_A": [[-1.443, 7.5, 0.0], [-14.434, 0.0, 0.0], [0.0, 0.0, 36.0]], "symbols": "Ag Ag Ag Ag Ag Ag Ag Ag Ag Ag Ag Ag Ag Ag Ag Ag Ag Ag Ag Ag Ag Ag Ag Ag Ag Ag Ag Ag Ag Ag Ag Ag Ag Ag Ag Ag Ag Ag Ag Ag Ag Ag Ag Ag Ag Ag Ag Ag Ag Ag Ag Ag Ag Ag Ag Ag Ag Ag Ag Ag Ag Ag Ag Ag Ag Ag Ag Ag Ag Ag Ag Ag Ag Ag Ag Pd Pd Pd Pd S S S Pd Pd Pd S Pd Pd Pd S S Pd Pd Pd S Pd Pd Pd Pd Pd Pd Pd S S S Pd Pd Pd S Pd Pd Pd S S Pd Pd Pd S Pd Pd Pd Pd Pd Pd Pd S S S Pd Pd Pd S Pd Pd Pd S S Pd Pd Pd S Pd Pd Pd Pd Pd Pd Pd S S S Pd Pd Pd S Pd Pd Pd S S Pd Pd Pd S Pd Pd Pd", "substrate_atoms": 75, "positions_from_the_learned_potential_A": [[-11.55, 1.67, 6.52], [-12.99, 7.5, 8.88], [-10.1, 0.83, 11.23], [-11.51, 1.7, 13.58], [-11.53, 0.05, 15.84], [-12.99, 4.17, 6.52], [-12.99, 2.5, 8.88], [-11.55, 3.33, 11.23], [-12.98, 4.18, 13.52], [-13.0, 2.6, 15.82], [-14.43, 6.67, 6.52], [-14.43, 5.0, 8.88], [-12.99, 5.83, 11.23], [-14.46, 6.71, 13.54], [-14.46, 5.01, 15.76], [-8.66, 1.67, 6.52], [-10.1, 7.5, 8.88], [-7.22, 0.83, 11.23], [-8.68, 1.67, 13.59], [-10.16, 7.41, 15.79], [-10.1, 4.17, 6.52], [-10.1, 2.5, 8.88], [-8.66, 3.33, 11.23], [-10.07, 4.16, 13.71], [-10.07, 2.46, 16.24], [-11.55, 6.67, 6.52], [-11.55, 5.0, 8.88], [-10.1, 5.83, 11.23], [-11.56, 6.64, 13.53], [-11.56, 4.99, 15.92], [-5.77, 1.67, 6.52], [-7.22, 7.5, 8.88], [-4.33, 0.83, 11.23], [-5.79, 1.67, 13.57], [-5.87, 0.05, 15.93], [-7.22, 4.17, 6.52], [-7.22, 2.5, 8.88], [-5.77, 3.33, 11.23], [-7.24, 4.17, 13.59], [-7.25, 2.52, 15.92], [-8.66, 6.67, 6.52], [-8.66, 5.0, 8.88], [-7.22, 5.83, 11.23], [-8.65, 6.63, 13.57], [-8.61, 5.02, 16.19], [-2.89, 1.67, 6.52], [-4.33, 7.5, 8.88], [-1.44, 0.83, 11.23], [-2.86, 1.63, 13.59], [-4.38, 7.45, 16.08], [-4.33, 4.17, 6.52], [-4.33, 2.5, 8.88], [-2.89, 3.33, 11.23], [-4.33, 4.18, 13.54], [-4.24, 2.52, 15.82], [-5.77, 6.67, 6.52], [-5.77, 5.0, 8.88], [-4.33, 5.83, 11.23], [-5.77, 6.68, 13.63], [-5.73, 4.89, 15.88], [-14.43, 1.67, 6.52], [-15.88, 7.5, 8.88], [-12.99, 0.83, 11.23], [-14.44, 1.66, 13.59], [-14.4, 0.03, 16.1], [-1.44, 4.17, 6.52], [-1.44, 2.5, 8.88], [-14.43, 3.33, 11.23], [-1.48, 4.14, 13.57], [-1.41, 2.47, 16.01], [-2.89, 6.67, 6.52], [-2.89, 5.0, 8.88], [-1.44, 5.83, 11.23], [-2.89, 6.69, 13.65], [-2.93, 5.05, 15.93], [-11.11, 6.43, 29.15], [-4.35, 0.08, 29.17], [-8.47, 5.94, 29.26], [-10.2, 2.1, 29.25], [-8.62, 3.69, 29.42], [-6.58, 0.69, 29.48], [-5.07, 4.01, 29.45], [-5.6, 2.25, 27.85], [-6.15, 5.28, 27.84], [-8.2, 0.73, 27.83], [-11.39, 4.96, 27.33], [-7.98, 3.38, 27.24], [-9.32, 5.68, 26.65], [-10.57, 2.91, 26.64], [-9.74, 0.85, 26.15], [-7.25, 6.44, 26.2], [-6.56, 1.01, 25.6], [-5.3, 3.83, 25.59], [-11.89, 5.23, 25.07], [-7.37, 3.08, 24.95], [-5.78, 6.32, 24.51], [-10.12, 7.23, 24.49], [-9.52, 4.08, 24.41], [-7.06, 4.52, 22.89], [-8.29, 1.94, 22.93], [-10.93, 0.26, 22.94], [-6.14, 0.2, 22.94], [-4.56, 1.79, 22.9], [-10.65, 2.52, 22.86], [-9.1, 5.98, 22.88], [-9.49, 4.08, 21.25], [-10.21, 7.29, 21.27], [-5.72, 6.3, 21.31], [-7.35, 3.37, 20.8], [-11.83, 5.2, 20.73], [-5.29, 3.89, 19.97], [-6.67, 1.25, 20.45], [-7.52, 6.65, 20.01], [-9.83, 0.81, 19.54], [-10.51, 2.89, 19.0], [-9.36, 5.8, 19.0], [-7.74, 3.59, 18.47], [-11.38, 4.95, 18.45], [-8.1, 0.92, 18.13], [-6.6, 6.08, 18.08], [-5.53, 1.86, 18.06], [-3.17, 2.68, 29.15], [-12.28, 3.83, 29.17], [-0.53, 2.19, 29.26], [-3.7, 5.85, 29.25], [-2.12, 7.44, 29.42], [-14.52, 4.44, 29.48], [-11.57, 0.26, 29.45], [-13.54, 6.0, 27.85], [-12.65, 1.53, 27.84], [-1.71, 4.48, 27.83], [-3.46, 1.21, 27.33], [-1.48, 7.13, 27.24], [-1.39, 1.93, 26.65], [-4.07, 6.66, 26.64], [-3.24, 4.6, 26.15], [-13.75, 2.69, 26.2], [-14.5, 4.76, 25.6], [-11.8, 0.08, 25.59], [-3.95, 1.48, 25.07], [-15.31, 6.83, 24.95], [-12.27, 2.57, 24.51], [-2.19, 3.48, 24.49], [-1.58, 0.33, 24.41], [-13.6, 0.81, 22.89], [-1.76, 5.61, 22.87], [-4.4, 4.03, 22.85], [-14.07, 3.91, 22.9], [-12.48, 5.51, 22.89], [-4.09, 6.28, 22.9], [-1.17, 2.24, 22.82], [-1.57, 0.27, 21.22], [-2.23, 3.47, 21.14], [-12.28, 2.55, 21.19], [-15.31, 6.78, 21.02], [-3.94, 1.45, 20.74], [-11.82, 0.01, 20.33], [-14.45, 4.76, 20.3], [-13.71, 2.74, 19.43], [-3.21, 4.47, 19.35], [-4.08, 6.5, 18.93], [-1.29, 1.87, 18.95], [-1.42, 6.98, 18.79], [-3.41, 1.11, 18.5], [-1.4, 4.39, 18.02], [-12.56, 1.32, 18.07], [-13.4, 5.99, 18.04]], "relaxed_positions_A": [[-11.55, 1.67, 6.52], [-12.99, 7.5, 8.88], [-10.1, 0.83, 11.23], [-11.52, 1.69, 13.58], [-11.55, 0.04, 15.81], [-12.99, 4.17, 6.52], [-12.99, 2.5, 8.88], [-11.55, 3.33, 11.23], [-12.99, 4.17, 13.52], [-13.02, 2.59, 15.82], [-14.43, 6.67, 6.52], [-14.43, 5.0, 8.88], [-12.99, 5.83, 11.23], [-14.47, 6.69, 13.53], [-14.48, 5.01, 15.75], [-8.66, 1.67, 6.52], [-10.1, 7.5, 8.88], [-7.22, 0.83, 11.23], [-8.68, 1.66, 13.58], [-10.18, 7.4, 15.78], [-10.1, 4.17, 6.52], [-10.1, 2.5, 8.88], [-8.66, 3.33, 11.23], [-10.08, 4.14, 13.69], [-10.1, 2.45, 16.23], [-11.55, 6.67, 6.52], [-11.55, 5.0, 8.88], [-10.1, 5.83, 11.23], [-11.57, 6.63, 13.52], [-11.58, 4.97, 15.91], [-5.77, 1.67, 6.52], [-7.22, 7.5, 8.88], [-4.33, 0.83, 11.23], [-5.8, 1.66, 13.56], [-5.88, 0.04, 15.89], [-7.22, 4.17, 6.52], [-7.22, 2.5, 8.88], [-5.77, 3.33, 11.23], [-7.25, 4.15, 13.58], [-7.28, 2.5, 15.92], [-8.66, 6.67, 6.52], [-8.66, 5.0, 8.88], [-7.22, 5.83, 11.23], [-8.66, 6.61, 13.57], [-8.64, 5.02, 16.2], [-2.89, 1.67, 6.52], [-4.33, 7.5, 8.88], [-1.44, 0.83, 11.23], [-2.87, 1.61, 13.59], [-4.4, 7.41, 16.1], [-4.33, 4.17, 6.52], [-4.33, 2.5, 8.88], [-2.89, 3.33, 11.23], [-4.33, 4.16, 13.53], [-4.26, 2.5, 15.8], [-5.77, 6.67, 6.52], [-5.77, 5.0, 8.88], [-4.33, 5.83, 11.23], [-5.77, 6.66, 13.62], [-5.76, 4.86, 15.88], [-14.43, 1.67, 6.52], [-15.88, 7.5, 8.88], [-12.99, 0.83, 11.23], [-14.45, 1.65, 13.59], [-14.41, 0.02, 16.09], [-1.44, 4.17, 6.52], [-1.44, 2.5, 8.88], [-14.43, 3.33, 11.23], [-1.48, 4.12, 13.57], [-1.43, 2.45, 16.01], [-2.89, 6.67, 6.52], [-2.89, 5.0, 8.88], [-1.44, 5.83, 11.23], [-2.89, 6.67, 13.65], [-2.94, 5.03, 15.94], [-11.08, 6.43, 29.15], [-4.32, 0.08, 29.17], [-8.44, 5.94, 29.26], [-10.17, 2.1, 29.25], [-8.59, 3.7, 29.42], [-6.56, 0.69, 29.48], [-5.05, 4.01, 29.45], [-5.58, 2.25, 27.85], [-6.13, 5.28, 27.84], [-8.18, 0.73, 27.83], [-11.37, 4.97, 27.33], [-7.95, 3.38, 27.24], [-9.3, 5.69, 26.65], [-10.54, 2.91, 26.64], [-9.72, 0.85, 26.15], [-7.22, 6.44, 26.2], [-6.54, 1.01, 25.6], [-5.28, 3.83, 25.59], [-11.86, 5.24, 25.07], [-7.35, 3.08, 24.95], [-5.75, 6.32, 24.51], [-10.1, 7.24, 24.49], [-9.5, 4.08, 24.41], [-7.06, 4.52, 22.88], [-8.28, 1.96, 22.89], [-10.91, 0.27, 22.94], [-6.12, 0.18, 22.93], [-4.57, 1.79, 22.9], [-10.64, 2.53, 22.85], [-9.09, 5.97, 22.88], [-9.46, 4.1, 21.28], [-10.19, 7.26, 21.28], [-5.69, 6.3, 21.3], [-7.32, 3.33, 20.79], [-11.84, 5.2, 20.72], [-5.27, 3.88, 19.93], [-6.65, 1.22, 20.43], [-7.48, 6.6, 20.0], [-9.8, 0.85, 19.57], [-10.49, 2.92, 18.99], [-9.34, 5.8, 19.02], [-7.72, 3.59, 18.46], [-11.37, 4.97, 18.45], [-8.1, 0.91, 18.11], [-6.57, 6.13, 18.04], [-5.54, 1.83, 18.02], [-3.14, 2.68, 29.15], [-12.26, 3.83, 29.17], [-0.5, 2.19, 29.26], [-3.68, 5.85, 29.25], [-2.1, 7.45, 29.42], [-14.5, 4.44, 29.48], [-11.55, 0.26, 29.45], [-13.52, 6.0, 27.85], [-12.62, 1.53, 27.84], [-1.68, 4.48, 27.83], [-3.43, 1.22, 27.33], [-1.46, 7.14, 27.24], [-1.36, 1.94, 26.65], [-4.04, 6.66, 26.64], [-3.22, 4.6, 26.15], [-13.72, 2.69, 26.2], [-14.48, 4.76, 25.6], [-11.77, 0.08, 25.59], [-3.92, 1.49, 25.07], [-15.29, 6.83, 24.95], [-12.25, 2.57, 24.51], [-2.16, 3.49, 24.49], [-1.56, 0.33, 24.41], [-13.6, 0.8, 22.86], [-1.74, 5.65, 22.87], [-4.38, 4.03, 22.87], [-14.05, 3.9, 22.89], [-12.49, 5.52, 22.9], [-4.08, 6.28, 22.9], [-1.17, 2.23, 22.81], [-1.53, 0.3, 21.24], [-2.22, 3.48, 21.16], [-12.24, 2.56, 21.2], [-15.27, 6.77, 20.98], [-3.93, 1.48, 20.74], [-11.78, 0.02, 20.33], [-14.42, 4.72, 20.27], [-13.69, 2.69, 19.44], [-3.19, 4.53, 19.36], [-4.07, 6.56, 18.94], [-1.28, 1.87, 18.93], [-1.41, 6.98, 18.76], [-3.41, 1.16, 18.51], [-1.39, 4.38, 18.01], [-12.51, 1.32, 18.06], [-13.39, 6.0, 18.01]], "largest_force_eV_per_A": 0.024}, "run_times": ["structure search with the learned potential PET-MAD and D3 (167 atoms): 328 s on 16 vCPUs (AMD EPYC).", "r²SCAN+rVV10 relaxation of a slab in our DFT code, 5 runs (75 to 167 atoms): 64 to 1,045 s each on 16 vCPUs (Intel Xeon).", "r²SCAN+rVV10 single point of a slab in our DFT code, 5 runs (75 to 167 atoms): 105 to 793 s each on 16 vCPUs (Intel Xeon)."]}